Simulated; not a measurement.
{"formula": "FeScO2Br2", "space_group": "Pmm2", "property": "refractive index and optical absorption", "method": {"name": "r²SCAN+U+rVV10 by independent particles, moved to HSE06's gap, without excitons, local fields, phonons or spin–orbit coupling", "program": "dft", "known_error": "We have no test on magnets, and in our tests on 54 other crystals with direct gaps over 1.2 eV, it missed the refractive index measured below the gap by 3% on average."}, "notes": ["In a magnet one shift for all transitions is crude, and those within an ion's own shell, which colour many such crystals, are missing. Its magnetic order, with its orbitals, has less symmetry than the given structure, and so adds to any difference between polarisations. Domains, or warmth, would average that part out. Local fields would lower the index and the absorption most for light polarised perpendicular to its layers. In our tests on four layered semiconductors, that index less the one within the layers was 0.2 to 0.6 too high, so a large birefringence may be half the real one, and a small one many times too small or of the wrong sign.", "The onsets share the error of HSE06's gap. In our tests on 44 magnetic insulators of 3d metals, HSE06 missed the measured gap, mostly an edge of absorption, by 0.7 eV on average, and was usually too wide.", "The remaining notes are on the crystal's structure and ground state.", "In our tests on oxides, the gap in r²SCAN with a U missed measured ones by 0.5 eV on average, and was about as often too wide as too narrow.", "r²SCAN+U+rVV10 can choose the wrong magnetic order, or give one to a crystal that really has none."], "values": {"refractive_index_at_long_wavelengths": 2.11, "electronic_permittivity": 4.44, "refractive_index_at_589_nm": 2.23, "refractive_index_at_589_nm_by_polarisation": {"along a": 2.38, "along b": 2.08, "along c": 2.2}, "birefringence_at_long_wavelengths": 0.229, "birefringence_at_589_nm": 0.302, "abbe_number": 9.9, "onset_of_direct_absorption_at_1_per_μm_eV": 2.85, "onset_above_band_gap_eV": 0.05, "onset_of_direct_absorption_at_10_per_μm_eV": 3.32, "direct_absorption_at_589_nm_per_μm": 0, "efficiency_of_an_ideal_solar_cell_0.5_μm_thick_by_direct_absorption_percent": 6.3}, "structure": {"cell": {"a": 3.479, "b": 3.874, "c": 8.508}, "sites": [["Fe", "1a", 0, 0, 0], ["Sc", "1d", 0.5, 0.5, 0.2109], ["O", "1b", 0, 0.5, 0.0649], ["O", "1c", 0.5, 0, 0.1376], ["Br", "1b", 0, 0.5, 0.445], ["Br", "1c", 0.5, 0, 0.7823]], "relaxed_in": "r²SCAN+U+rVV10 (U = 2.5 eV on Fe)", "starting_structure": "a calculated one from the Open Quantum Materials Database"}, "ground_state": {"method": "r²SCAN+U+rVV10", "program": "dft", "energy_above_hull_meV_per_atom": 30, "magnetic_order": "antiferromagnetic"}, "notes_on_the_results": {"notes": ["Every transition is moved up by 0.69 eV, which makes the least direct gap 2.81 eV, as in HSE06. That is also its band gap, to within 0.02 eV.", "The transition across r²SCAN+U+rVV10's least direct gap is forbidden or nearly so: its Kane energy 2|p|²/m is under 0.01 eV. The first transition at that point whose mean Kane energy is 1 eV or more lies 2.29 eV higher.", "Some polarisation reaches 1 per μm at 2.83 eV, and at 3.02 eV all of them do, a spread of 0.19 eV. By axis, it is first reached at 2.83 eV along a, 2.99 eV along b and 3.02 eV along c.", "Up to 10 eV, the mean ε₂, smoothed by 0.1 eV, has 5 peaks, of which the lowest in energy and the most prominent are 3.4 at 4.0 eV, 3.8 at 7.3 eV, 4.4 at 8.2 eV and 4.2 at 9.0 eV.", "Sunlight (AM1.5G) offers 3.1 mA/cm² above the band gap of 2.80 eV, of which a film 500 nm thick on a mirror, with no reflection at its front, absorbs 2.7. With only the radiative loss of a perfect absorber with that gap, a film's efficiency would be 6.3%."]}, "run_times": {"this_property": ["HSE06 single point with band energies (24 atoms, 3×3×3 k-mesh, bands at 6 k-points, spin-polarised): 67 s on 16 vCPUs (AMD EPYC).", "r²SCAN+U+rVV10 single point with independent-particle optics (24 atoms, 96 k-points, 48-point k-mesh for the optics, 236 bands, k·p interpolation between the k-points, spin-polarised): 81 s on 16 vCPUs (AMD EPYC).", "r²SCAN+U+rVV10 single point with independent-particle optics (24 atoms, 96 k-points, 1 k-point for the optics, 78 empty bands, spin-polarised): 2.1 min on 16 vCPUs (Intel Xeon).", "Together these used 73 vCPU-minutes."]}}